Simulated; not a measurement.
{"formula": "Hf3Zr3CrBi2", "space_group": "P-62m", "property": "magnetic ordering temperature, exchange couplings and magnons", "method": {"name": "r²SCAN linear response, with a classical Monte Carlo", "program": "The DFT code and UppASD 6.0.2"}, "notes": ["The spins are turned slightly, with all the electrons free to relax, and the energy is mapped on E = −Σ J e·e over pairs of unit vectors, so a positive J favours parallel spins.", "The model leaves out anisotropy, which can hold a collinear order against a small gain.", "The Curie–Weiss temperature is much rougher than an ordering temperature, and can have the wrong sign where couplings compete.", "A coupling's neighbours are the number of such pairs that an atom of its first site has, on average.", "The values leave out spin–orbit coupling.", "The remaining notes are on the crystal's structure and ground state.", "r²SCAN puts the magnetic metals Cr, Fe and Co too low in energy beside many of their compounds, so one that has been made can seem unstable, most of all where that element is among its competing phases.", "r²SCAN can give a metal moments that are too large, or that the real one lacks, and can choose the wrong order."], "caution": "Some of these results are doubtful; see the notes after them.", "structure": {"cell": {"a": 7.856, "c": 3.764}, "sites": [["Hf", "3f", 0.387, 0, 0], ["Zr", "3g", 0.7585, 0, 0.5], ["Cr", "1a", 0, 0, 0], ["Bi", "2d", "1/3", "2/3", 0.5]], "relaxed_in": "r²SCAN", "starting_structure": "a calculated one from the Open Quantum Materials Database"}, "values": {"curie_temperature_K": null, "mean_field_temperature_K": null, "curie_weiss_temperature_K": 324, "model_keeps_the_order": false, "magnon_bandwidth_meV": null, "mean_spins_with_what_they_induce_μB": {"Cr": 2.6}, "chief_couplings": [{"pair": "Cr–Cr", "distance_Å": 3.76, "neighbours": 2, "J_meV": 42.9}, {"pair": "Cr–Cr", "distance_Å": 7.53, "neighbours": 2, "J_meV": -4.8}, {"pair": "Cr–Cr", "distance_Å": 7.86, "neighbours": 6, "J_meV": -2.9}, {"pair": "Cr–Cr", "distance_Å": 8.71, "neighbours": 12, "J_meV": 0.48}, {"pair": "Cr–Cr", "distance_Å": 10.88, "neighbours": 12, "J_meV": 0.6}, {"pair": "Cr–Cr", "distance_Å": 11.29, "neighbours": 2, "J_meV": 2.7}]}, "ground_state": {"method": "r²SCAN", "program": "dft", "energy_above_hull_meV_per_atom": 83, "magnetic_order": "ferromagnetic", "kind_of_order_is_decided_in_this_method": false}, "notes_on_the_results": {"notes": ["In this calculation it is a metal.", "All of one atom's couplings add up to: Cr +83.7 meV. The model fades them out between 12 and 24 Å, and each sum is of the faded ones, though the chief couplings are given whole.", "Cooled in UppASD, the model ends in a spiral with a period of about 12 Å, 0.28 meV per spin below this order. That gain is 0.7% of the cooled state's energy. In that state the Cr–Cr pairs at 7.86 Å that are parallel in this order have a mean cosine of −0.50, and the Cr–Cr pairs at 10.88 Å that are parallel in this order have a mean cosine of −0.50.", "In a classical Monte Carlo (UppASD) the cooled state orders at 94 K, against 326 K in mean field. Since that state isn't the collinear order that was calculated, neither of its temperatures is given as a value. Couplings from small turns may not hold so far from the calculated order, so they suggest only that turning some spins would lower it.", "The response is on a k-mesh of 637 points, with a smearing of 0.1 eV.", "A metal's distant couplings converge slowly. In our test on 142 metals of up to 16 atoms, by the force theorem, a k-mesh 1.5 times as fine, with the couplings faded out by 36 Å, changed the mean-field temperature by a median 1%. It changed those stiffnesses and magnon speeds that we would give as values by a median 3%, and one in ten by over 14%, and it reversed the order's stability against small turns in 9 of the metals.", "The remaining notes are on the crystal's structure and ground state.", "The magnetic order is undecided, since the lowest states are too close to rank with confidence."]}, "run_times": {"this_property": ["r²SCAN single point (9 atoms, 112 k-points, spin-polarised, light settings): 32 s on 4 vCPUs (Intel Xeon).", "r²SCAN single point with exchange couplings (9 atoms, 637 k-points, spin-polarised): 9.2 min on 16 vCPUs (Intel Xeon).", "UppASD, classical Heisenberg Monte Carlo temperature scan with the model's ground state (1 spin and 156 couplings per cell, supercells of some thousands of spins): 4.8 min on 2 vCPUs (AMD EPYC).", "Together these used 2.6 vCPU-hours."]}}